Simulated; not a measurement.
{"formula": "Pt3Cu3Zn2", "space_group": "Pmmm", "property": "electric field gradients and quadrupole couplings", "method": {"name": "r²SCAN", "program": "dft", "known_error": "These runs use's own PAW data, which differ from the ground state's."}, "notes": ["The gradients are for atoms at rest. Vzz is the tensor's principal value of largest size. A coupling is the size of eQVzz/h, for the isotope's tabulated quadrupole moment Q (Stone, IAEA, INDC(NDS)-0833, 2021). A site's number counts its element's sites in the structure's order.", "Spin–orbit coupling is left out, which can move the gradients at and beside Pt. In our tests it moved some heavy elements' by next to nothing, and Bi's in Bi₂Se₃ by over half."], "caution": "Some of these results are doubtful; see the notes after them.", "values": {"sites": {"Pt1": {"Vzz_1e21_V_per_m2": 15.9, "asymmetry": 0.83, "Vzz_axis": "along c"}, "Pt2": {"Vzz_1e21_V_per_m2": -10.4, "asymmetry": 0.4, "Vzz_axis": "along b"}, "Pt3": {"Vzz_1e21_V_per_m2": 16.4, "asymmetry": 0.36, "Vzz_axis": "along c"}, "Cu1": {"Vzz_1e21_V_per_m2": 3.39, "asymmetry": 0.88, "isotope": "63Cu", "quadrupole_coupling_size_MHz": 18.1, "highest_NQR_line_MHz": 10.1}, "Cu2": {"Vzz_1e21_V_per_m2": 2.19, "asymmetry": 0.96, "isotope": "63Cu", "quadrupole_coupling_size_MHz": 11.6, "highest_NQR_line_MHz": 6.65}, "Zn": {"Vzz_1e21_V_per_m2": 2.53, "asymmetry": 0.29, "isotope": "67Zn", "quadrupole_coupling_size_MHz": 7.46, "highest_NQR_line_MHz": 2.2}}}, "structure": {"cell": {"a": 3.846, "b": 3.923, "c": 7.107}, "sites": [["Pt", "1a", 0, 0, 0], ["Pt", "1c", 0, 0, 0.5], ["Pt", "1f", 0.5, 0.5, 0], ["Cu", "1h", 0.5, 0.5, 0.5], ["Cu", "2r", 0, 0.5, 0.2556], ["Zn", "2s", 0.5, 0, 0.2516]], "relaxed_in": "r²SCAN", "starting_structure": "a calculated one from the Alexandria database"}, "ground_state": {"method": "r²SCAN", "program": "dft", "energy_above_hull_meV_per_atom": 27, "magnetic_order": "none"}, "notes_on_the_results": {"notes": ["By Löwdin's projections in the DFT code, Pt1's d orbitals hold 9.24 electrons, and dxy + dx²−y² − (dxz + dyz)/2 − dz² is −0.09, with z along the axis of Vzz; Pt2's d orbitals hold 9.34 electrons, and dxy + dx²−y² − (dxz + dyz)/2 − dz² is 0.00, with z along the axis of Vzz; Pt3's d orbitals hold 9.25 electrons, and dxy + dx²−y² − (dxz + dyz)/2 − dz² is −0.11, with z along the axis of Vzz. These counts move charge from anions to cations, so they compare only between sites with like neighbours, and to about 0.03 electron. A positive imbalance makes Vzz more positive, but uneven p orbitals, which aren't counted, often outweigh it.", "The gradient at Pt1, Pt2 and Pt3 is what is left of large parts that cancel.", "At Cu1, Cu2 and Zn, a coarser mesh of k-points may change the gradient by up to a quarter, or by 0.04 × 10²¹ V/m² where it is small.", "We haven't compared a gradient at Pt1, Pt2 and Pt3 with measurement, so the known error doesn't cover it.", "Where the asymmetry is near 1, Vzz's sign and axis say little."]}, "run_times": {"this_property": ["r²SCAN single point with electric field gradients (8 atoms, 3,600 k-points): 2.2 min on 4 vCPUs (Intel Xeon).", "r²SCAN single point with electric field gradients on a coarser k-mesh as a check (8 atoms, 1,728 k-points): 42 s on 4 vCPUs (Intel Xeon).", "r²SCAN single point (8 atoms, 810 k-points): 42 s on 4 vCPUs (AMD EPYC).", "Together these used 14 vCPU-minutes."]}}